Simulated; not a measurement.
{"formula": "Cs2PdICl3", "space_group": "Amm2", "property": "orbital make-up of the electronic states", "method": {"name": "r²SCAN+rVV10, with Löwdin's projections of the states", "program": "our DFT code", "known_error": "In our tests on 61 crystals, our DFT code and VASP agreed within 0.05 eV on a centre and 1 point on a share nine times in ten, but another choice of orbitals often changes a share by 10 to 60% of itself, and typically moves a centre by 0.1 eV, or by 0.3 for an early metal's d and 0.7 for a metal's p."}, "notes": ["Our DFT code projects the states on free atoms' orbitals, made orthogonal by Löwdin's method, and our own script averages over energy, so counts and shares are approximate.", "A shell's centre is the mean energy of the middle 80% of its filled states, over all its element's atoms, and its marks are the means around their 10% and 90% points. Its count includes its share of the bonds, so a formally empty shell has one too.", "Energies are from the valence-band top, and states are counted down to −12 eV, or −17 for Cs 5p, I 5p and Cl 3p. A shell may have gaps between its marks, so its centre is a mean and needn't be a level. Weight in a distant band can pull a mark far out, and the centre too.", "The shares of the highest filled and the lowest empty state are means over any states that are degenerate with them. Those within 0.3 eV can differ, since a flatter band nearby can outweigh that state.", "The rest of the states lies in shells that aren't named, such as most elements' outer s, or in no orbital, as between the atoms. Most metals' empty p shells aren't projected on, so their neighbours' counts and shares take in part of that weight.", "The empty d shell of Cs isn't projected on, so the other atoms' shares take in part of that weight.", "These states are calculated without spin–orbit coupling, which would split Cs 5p and I 5p.", "The remaining notes are on the crystal's structure and ground state.", "In our tests on compounds of Rh, Ir, Pd, Pt or Au with oxygen or a halogen, the gap in r²SCAN+rVV10 was typically 30 to 50% narrower than HSE06's, which may itself be too wide."], "structure": {"cell": {"a": 4.72, "b": 11.359, "c": 9.925}, "sites": [["Cs", "4d", 0, 0.2261, 0], ["Pd", "2b", 0.5, 0, 0.2581], ["I", "2b", 0.5, 0, 0.5205], ["Cl", "2b", 0.5, 0, 0.0195], ["Cl", "4e", 0.5, 0.2042, 0.256]], "relaxed_in": "r²SCAN+rVV10", "starting_structure": "a calculated one, made by putting other elements into a structure from the Materials Project or the Crystallography Open Database and relaxing it with the learned potential PET-OMat"}, "values": {"filled_shells": {"Cs 5p": {"electrons_per_atom": 6.0, "centre_eV": -7.06, "lower_mark_eV": -7.2, "upper_mark_eV": -6.7}, "Pd 4d": {"electrons_per_atom": 8.9, "centre_eV": -1.62, "lower_mark_eV": -4.1, "upper_mark_eV": -0.4}, "I 5p": {"electrons_per_atom": 5.4, "centre_eV": -1.21, "lower_mark_eV": -3.1, "upper_mark_eV": -0.2}, "Cl 3p": {"electrons_per_atom": 5.6, "centre_eV": -2.42, "lower_mark_eV": -4.1, "upper_mark_eV": -0.8}}, "shares_within_0.3_eV_of_the_valence_band_top_percent": {"I 5p": 50, "Pd 4d": 38, "Cl 3p": 10, "the rest": 2}, "shares_within_0.3_eV_of_the_conduction_band_bottom_percent": {"Pd 4d": 43, "Cl 3p": 33, "I 5p": 17, "the rest": 7}, "shares_of_the_highest_filled_state_percent": {"I 5p": 57, "Pd 4d": 33, "Cl 3p": 9, "the rest": 1}, "shares_of_the_lowest_empty_state_percent": {"Pd 4d": 44, "Cl 3p": 31, "I 5p": 16, "the rest": 8}}, "ground_state": {"method": "r²SCAN+rVV10", "program": "our DFT code", "energy_above_hull_meV_per_atom": 28, "magnetic_order": "none"}, "notes_on_the_results": {"notes": ["The highest energy at which Cs 5p holds most of the states is −6.83 eV, and the next band begins 2.30 eV above that."]}, "run_times": {"this_property": ["Our DFT code, r²SCAN+rVV10 single point with density of states (7 atoms, 96 k-points, 768-point k-mesh for the density of states): 33 s on 16 vCPUs (Intel Xeon)."]}}